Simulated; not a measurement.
{"formula": "Cu2ZnSnSe4", "space_group": "I-4", "property": "point defect", "of": {"defect": "Al on Zn's site"}, "method": {"name": "HSE06 supercell at one k-point, with the atoms relaxed from where r²SCAN left them after a search in PBEsol, and corrected for its size, with r²SCAN's changes of energy in a larger supercell of 96 atoms", "program": "VASP 6.6.1, with our DFT code for the band gap and the permittivities, and pydefect 0.10.1 for the correction", "known_error": "Twenty donors' levels were 0.13 eV from measured ones on average, but the eight deeper than 0.1 eV were 0.3 off and the worst 1.2; those tests had no larger supercell, no relaxation in the hybrid and no host whose gap r²SCAN closes."}, "notes": ["Charges from +1 to −1 were calculated, in a supercell of 48 atoms whose images lie 10.7 Å apart. There, at one mean-value k-point, away from Γ, VASP relaxed eight defect structures with PBEsol, and then, with r²SCAN, the best at each charge that the defect held. A relaxation stops, often at its first step in the second functional, once it is predicted to gain under 4 meV more in the first or 8 meV in the second, and that gain is counted. One that runs out of steps may have up to 50 meV left. The size correction (after Kumagai and Oba) uses a static permittivity of 13.8 to 13.9 by axis, from our DFT code's perturbation theory with r²SCAN. That functional gives this crystal a direct gap of only 0.07 eV, so the permittivity is a rough one, from a coarse k-mesh that avoids the points of high symmetry.", "A shallow level's depth isn't the hybrid's own, since the model takes its mass and permittivity from the study in r²SCAN.", "The values leave out spin–orbit coupling.", "The remaining notes are on the crystal's structure and ground state.", "r²SCAN puts Cu's and Ag's filled d levels too high, so such a compound's gap is typically 0.6 to 1.1 eV too narrow, and can close."], "caution": "Some of these results are doubtful; see the notes after them.", "values": {"host_band_gap_eV": 0.99, "stable_charges": [1, 0], "transition_levels": [{"charges": "+1/0", "above_valence_band_eV": 0.99, "below_conduction_band_eV": 0.0, "kind": "shallow donor"}]}, "structure": {"cell": {"a": 5.699, "c": 11.383}, "sites": [["Cu", "2a", 0, 0, 0], ["Cu", "2c", 0, 0.5, 0.25], ["Zn", "2b", 0, 0, 0.5], ["Sn", "2d", 0, 0.5, 0.75], ["Se", "8g", 0.2332, 0.2591, 0.1201]], "relaxed_in": "r²SCAN", "starting_structure": "a calculated one from the Materials Project"}, "ground_state": {"method": "r²SCAN", "program": "our DFT code", "energy_above_hull_meV_per_atom": 6, "magnetic_order": "none"}, "notes_on_the_results": {"notes": ["VASP then relaxed the perfect cell and two of the defect's structures in HSE06, on the same lattice. The perfect cell's atoms moved by up to 0.03 Å, which gained 0.13 eV, and the defect's structures were given the same moves beforehand. The valence-band top is the perfect cell's highest level, moved by r²SCAN's step from its k-point to the true top. The gap of 0.99 eV is HSE06's by our DFT code on r²SCAN's structure, plus the 0.21 eV by which relaxing widened it at the cell's k-point.", "With r²SCAN, VASP also relaxed the states that are stable or nearly so in a larger supercell, of 96 atoms whose images lie 13.4 Å apart, and corrected them likewise. That changed their energies by 0.00 eV at +1. HSE06 wasn't run in that cell, and its energies at those charges are given the same changes.", "As the Fermi level rises through the gap, the defect's charge goes from +1 to 0. (+1/0) is shallow: no deeper state of its electron was found, and a hydrogen-like model with a calculated band mass of 0.08 free-electron masses binds it by under 0.01 eV. No negative state was found to be stable in the gap.", "Counting from the valence-band top, the study from r²SCAN's energies, in HSE06's gap of 0.78 eV on r²SCAN's structure, has (+1/0) shallow, under 0.01 eV from the conduction-band bottom by a hydrogen-like model.", "At a charge of +1, it has 4 Se at 2.42 Å, where Zn had 4 Se at 2.46 Å.", "The defect's own relaxation in HSE06 gained 0.01 eV at +1 and 0.08 eV at 0.", "At a charge of −1 the extra electrons spread widely from each of the search's usual starting structures that settled in PBEsol, whose conduction band lies too low. So four distorted starting structures were relaxed again at a k-point where that band lies 0.36 eV higher. None gave a settled structure with those electrons localised in the gap. A DX centre isn't ruled out.", "With so narrow a gap in r²SCAN the bands are far from parabolic, so the band mass is rough, and so is a shallow level's depth. Only the nearest neighbours are listed, so longer bonds may be left out."]}, "run_times": {"this_property": ["Our DFT code, r²SCAN single point (8 atoms, 4×4×4 k-mesh): 9 s on 4 vCPUs (AMD EPYC).", "Our DFT code, HSE06 single point with band energies, 2 runs (8 atoms, 75 k-points): 54 s (bands at 1 k-point) and 71 s (bands at 3 k-points) on 16 vCPUs (AMD EPYC).", "Our DFT code, HSE06 single point (8 atoms, 75 k-points): 39 s on 16 vCPUs (AMD EPYC).", "Our DFT code, r²SCAN single point with band energies (8 atoms, 5×5×5 k-mesh, bands at 4 k-points): 10 s on 4 vCPUs (AMD EPYC).", "Our DFT code, r²SCAN DFPT permittivity and Born charges with their ground state (8 atoms, 4×4×4 k-mesh): 3.3 min on 16 vCPUs (AMD EPYC).", "Our DFT code, r²SCAN DFPT Γ-point phonons with their ground state (8 atoms, 4×4×4 k-mesh): 13 min on 16 vCPUs (AMD EPYC).", "pydefect, finite-size charge corrections, 9 runs: 2 to 5 s each on 4 vCPUs, summing to 23 s.", "Its runs, timed or not, include those on the perfect crystal, and the semilocal search for the defect's structures."]}}